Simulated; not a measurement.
{"formula": "Ba3Zn4", "space_group": "Cmcm", "property": "Bader charges", "method": {"name": "r²SCAN, with Bader's analysis of the density", "program": "our DFT code", "known_error": "In our tests on over 100 crystals, our DFT code's and VASP's mean charges of an element differed by 0.01 e in the median, and by about 0.3 e at most, in perchlorates, where our DFT code's match a calculation with all the electrons."}, "notes": ["Sites are numbered by element in the order of the structure's list, and are given only where an element's atoms differ by 0.05 e or more.", "A Bader charge is not an oxidation state: in a salt it's usually smaller, and in an alloy it also counts how the atoms share the space.", "Our own script averages the atoms' charges, and gives any maximum of the density on a bond between two like atoms of a non-metal or metalloid to those atoms.", "Electrons between the atoms, as in an electride, count as an atom's unless the density has a maximum there."], "values": {"mean_charges_e": {"Ba": 1.01, "Zn": -0.76}, "charges_of_unlike_sites_e": {"Ba1": 1.04, "Ba2": 0.99, "Zn1": -0.63, "Zn2": -1.07, "Zn3": -0.66}, "mean_basin_volumes_Å3": {"Ba": 33.1, "Zn": 29.3}}, "structure": {"cell": {"a": 4.555, "b": 12.241, "c": 15.533}, "sites": [["Ba", "4c", 0, 0.0159, 0.25], ["Ba", "8f", 0, 0.2577, 0.6023], ["Zn", "4a", 0, 0, 0], ["Zn", "4c", 0, 0.3161, 0.25], ["Zn", "8f", 0, 0.4515, 0.073]], "relaxed_in": "r²SCAN", "starting_structure": "a calculated one from the Alexandria database"}, "ground_state": {"method": "r²SCAN", "program": "our DFT code", "energy_above_hull_meV_per_atom": 36, "magnetic_order": "none"}, "run_times": {"this_property": ["Our DFT code, r²SCAN single point with Bader charges (14 atoms, 192 k-points): 26 s on 16 vCPUs (AMD EPYC)."]}}